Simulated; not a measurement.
{"film": "amorphous In–Ga–Zn oxide (In:Ga:Zn = 2:3:1)", "defect": "one added Cl", "series": "Added Cl atoms in amorphous In–Ga–Zn oxide (In:Ga:Zn = 2:3:1), from site to site", "method": "Plane-wave PAW DFT in our DFT code, at the one k-point (¼, ¼, ¼) and at the film's own fixed lattice. r²SCAN found the structures, with the middle of a smooth cutoff at 330 eV in the searches and then at 540 eV. HSE06, DD-PBE0 and HISS are single points at those structures, at 510 eV. DD-PBE0 has 1/ε∞ = 0.282 of exact exchange, by the film's calculated ε∞, and HISS is a double range-separated hybrid. An even number of electrons was relaxed without spin, and then tested for a lower magnetic state in r²SCAN, but not in the hybrids. \"HSE06, relaxed\" is no single point, but has each structure converged again in HSE06. At each charge DFT relaxed starting structures about the site. Where a first round of those gave a form of the wanted sort, with an even number of electrons, a learned potential proposed more. The lowest form of that sort was taken, which needn't be the lowest in the cell. Where hops were searched, it then settled, step by step, into any lower minimum that it reaches with its charge kept, either over less than 0.2 eV or, if that minimum is no hop away, by a way no higher than its lowest hop. The film wasn't annealed about it. Only the ion Cl⁻ was searched, between the film's atoms or in the place of an O that it pushes out. The first starts lay within about 3.5 Å of the chosen O, and were followed wherever they relaxed to. A formation energy has the Fermi level at the same method's conduction edge, counts Cl from ½Cl₂ at rest, and has Kumagai and Oba's correction for a charge's images. The edges are from a 2×2×2 mesh through Γ. Electrons that spread over more than a quarter of the atoms are the band's, and give no value. Atoms' charges and spins, lengths and harmonic wavenumbers are r²SCAN's, the last with all but the defect's own atoms held. A free energy adds the ideal gases, those atoms' modes and an O₂'s spin states, less the chosen O's three modes for each O of the film that those atoms include or replace, and no other change in the film's vibrations or edges. To see whether the glass itself had relaxed, each of r²SCAN's forms was undone and relaxed, which can miss a gain. A form one hop away wasn't, and may include one. It's the end of a hop that was recorded, and others may end lower. In, Ga and Zn count as bonded to O, F or N within 2.65, 2.35 and 2.5 Å, and to Cl within 0.35 more. Two anions are bonded within 2.1 Å, or 2.3 with Cl. A metal's count of O leaves out an added O₂. Its bond to O is broken or made if it passes that length by 0.15 Å on both sides. Coordinates are in Å from the middle of the defect's anions, or from the O that has most of a lone hole, as are a form's distances to the chosen site and to other forms. The film's change leaves out any atom that is added or taken out, with its bonds.", "film's_making": "The film is modelled by 8 cubic, periodic and stoichiometric cells of 174 atoms, with no surface and no hydrogen of their own. A learned potential cooled each from a melt, at 10 K/ps from 1,900 to 700 K, at no pressure. r²SCAN relaxed the cells to zero pressure, though a cube keeps a shear stress of about 1 GPa, and aged them: it put a vacancy (neutral, and +2) or a proton at each O, or a hydride beside each metal atom, relaxed, undid that and relaxed again, and kept any form that was over 0.04 eV lower with no O–O or metal–metal bond. A wider search can still find lower ones. A sputtered or ALD film isn't made so, and its structure may differ.", "known_errors": "At 30 sites of ten such defects in three compositions, r²SCAN's search was repeated with up to twice the starts and other random shakes. Of their 55 forms, 51 kept their energy within 0.05 eV. The other four differed by 0.3 to 0.5 eV (20 to 35% of r²SCAN's mean gap), two each way, so a search can miss a lower form. In cells four times as large, relaxed again in r²SCAN at the lower cutoff and with no new search, 55 formation energies moved by 0.13 eV, and 39 levels by 0.12 (root mean squares; both about 9% of that gap). Those of charged added O, of two holes and of two trapped electrons moved by up to 0.5. At the same structures, 16 r²SCAN levels differed in VASP by 0.04 eV, and 47 formation energies by 0.08 (root mean squares; 3 and 6% of that gap).", "lab_check": "No energy or level of this defect in an amorphous film was compared with a measurement, so those and their trends with composition are unchecked. In crystals, the enthalpies of making ZnCl₂, GaCl₃ and InCl₃ from their metals' oxides and Cl₂, with O₂ given off, were compared with measured ones, at 298 K and with r²SCAN's harmonic modes. HSE06's were 0.06 eV off for each Cl (a root mean square; 25% of these small enthalpies), within our bar of 0.2 eV, r²SCAN's 28%, DD-PBE0's 24% and HISS's 9%. HSE06's changes between metals were off by 12% of the measured changes, within our bar of 50%. None has dispersion, which would lower these open crystals, so errors may cancel there. HSE06's gap of amorphous InGaZnO₄ is 21% under measured ones, and DD-PBE0's and HISS's are 8 to 9% over.", "cell": {"atoms": "In24 Ga36 Zn12 O102", "side_Å": 12.95, "film's_density_g/cm³": 5.81}, "site": "cell 5, site 104, an O that was chosen at random, apart from its cell's others", "cell's_gap_eV": {"r²SCAN": 1.56, "HSE06": 2.67, "DD-PBE0": 3.69, "HISS": 3.62, "HSE06, relaxed": 2.74}, "calculated_static_permittivity_in_the_correction": 12.9, "charges": [{"charge": "−1", "starting_structures": "45", "it_is": "a chloride ion", "its_anions": [{"atom": "Cl", "its_metals_(and_how_many_O_each_has)": "Zn at 2.30 Å (4 O), Zn at 2.41 Å (4 O), Ga at 2.58 Å (4 O)", "Bader_charge_e": -0.68}], "from_the_chosen_site_Å": 3.66, "film's_change": {"furthest_move": "O by 1.27 Å", "move_over_0.5_Å": "1 O and 1 Zn", "bonds_broken": "1 Zn–O"}, "atoms_within_3.5_Å_xyz": "Cl 0.00 0.00 0.00; Zn -1.47 1.22 -1.27; Zn 1.89 0.56 1.38; Ga 0.42 -2.37 0.93; O 1.27 -1.22 2.19; O 1.17 -2.44 -0.76; O -2.84 0.41 -0.02; O 0.27 2.05 -2.10; O -1.32 0.99 2.62; O 1.34 2.63 0.95; O 3.10 0.25 -0.17; In -2.68 -1.58 0.33; Ga 0.13 -2.27 -2.27; Ga -2.48 1.64 1.30; O 0.50 -0.71 -3.16; O -1.31 -2.74 1.30; O -1.77 2.81 0.05; Ga 1.19 3.07 -0.82; Zn 2.92 -1.55 -0.85", "its_own_atoms'_wavenumbers_cm⁻¹": [320, 196, 158], "formation_energy_eV": {"r²SCAN": 0.1, "HSE06": 0.27, "DD-PBE0": -0.19, "HISS": -0.19, "HSE06, relaxed": 0.24}, "of_which_the_images'_correction_in_r²SCAN_eV": 0.11, "to_add_for_a_free_energy_eV": {"against": "1 bar of Cl₂", "100 °C": 0.35}}], "repeats": [{"method": "r²SCAN in VASP 6.6.1, with its usual PAW potentials (In_d, Ga_d, Zn, O and Cl), at 600 eV and at the same k-point and structures. Where a filled level lies within 0.5 eV of the conduction edge, the lower of a singlet and a triplet is taken. A charged cell's PBEsol start warns of BRMIX, as it begins from neutral atoms. The gases, the alignment, the gap and the edge are VASP's own, the last two from a run at Γ alone.", "cell's_gap_eV": 1.52, "formation_energy_by_charge_eV": {"−1": 0.14}}], "note_on_the_runs": "A run of rough relaxations has up to four, with the time of all and the steps of the longest.", "run_times": ["rough r²SCAN relaxations of a search, in our DFT code, 14 runs (174 to 175 atoms): 76 to 1,451 s each on 4 vCPUs (AMD EPYC, Intel Xeon).", "relaxations with a learned potential, and not DFT (175 atoms): 8 s on one shared H100.", "r²SCAN relaxation and single point, in our DFT code, 2 runs (174 to 175 atoms): 225 to 610 s each on 8 vCPUs (AMD EPYC, Intel Xeon).", "single points in HSE06, DD-PBE0, HISS, with the search for lower states, in our DFT code, 2 runs (174 to 175 atoms): 838 to 2,368 s each on 16 vCPUs (AMD EPYC, Intel Xeon).", "HSE06 relaxation and single point, in our DFT code, 2 runs (174 to 175 atoms): 548 to 868 s each on 16 vCPUs (AMD EPYC, Intel Xeon).", "r²SCAN force constants by finite differences, in our DFT code, 2 runs (174 to 175 atoms): 210 to 225 s each on 8 vCPUs (AMD EPYC).", "the molecule Cl₂ in each method, with its modes, in our DFT code (2 atoms): 702 s on 8 vCPUs (Intel Xeon).", "single points in r²SCAN, HSE06, DD-PBE0, HISS, with the search for lower states, in our DFT code (174 atoms): 2,927 s on 32 vCPUs (AMD EPYC).", "single points in HSE06, with the search for lower states, in our DFT code (174 atoms): 46 s on one H100."]}